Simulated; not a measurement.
{"formula": "Sc5Ge4", "space_group": "Pnma", "property": "vacancy", "of": {"defect": "Sc vacancy", "site": ["Sc", "4c", 0.2128, 0.25, 0.0025], "charge": 0}, "method": {"name": "r²SCAN supercell, relaxed in a fixed cell", "program": "dft", "known_error": "In 25 pure metals the vacancy's energy was 0.3 eV from the measured one on average and up to 1.1 eV off; no alloy or metallic compound was checked, and of magnetic compounds only two oxides, whose O vacancies were 0.3 and 0.9 eV too high."}, "notes": ["It is in a supercell of 72 atoms that repeats every 10.2 Å.", "In the compound the chemical potential of Sc is at most its element's, and wherever it is lower, the vacancy costs less by as much.", "An element's sites are numbered in the order in which the structure lists them."], "structure": {"cell": {"a": 7.162, "b": 13.773, "c": 7.228}, "sites": [["Sc", "4c", 0.2128, 0.25, 0.0025], ["Sc", "8d", 0.0332, 0.1009, 0.6762], ["Sc", "8d", 0.1204, 0.6191, 0.8384], ["Ge", "4c", 0.08, 0.25, 0.3801], ["Ge", "4c", 0.3406, 0.25, 0.6412], ["Ge", "8d", 0.2199, 0.0434, 0.0312]], "relaxed_in": "r²SCAN", "starting_structure": "a calculated one from the Materials Project"}, "values": {"formation_energy_with_its_atom_put_in_its_element_eV": 2.82, "the_same_with_no_atom_moved_eV": 3.21, "element_as": "hcp Sc (space group P6_3/mmc, ferromagnetic in r²SCAN, unlike the real metal; the moments lower that metal by about 40 meV per Sc atom)", "change_of_net_moment_muB": 0.0}, "ground_state": {"method": "r²SCAN", "program": "dft", "energy_above_hull_meV_per_atom": 0, "magnetic_order": "none"}, "notes_on_the_results": {"notes": ["Of the sites that DFT relaxed, the cheapest is Sc1.", "Relaxing moves the nearest atoms: 6 Ge by between 0.12 Å inwards and 0.18 Å outwards; 4 Sc by 0.10 Å inwards on average.", "A learned potential (PET-OMat) gave DFT its first guesses, and found no other low minimum by pushing the atoms around this vacancy. Also relaxed: Sc3, 0.41 eV higher (its largest move is Ge's 0.31 Å and its shortest new contact is Ge–Ge at 2.86 Å); Sc2, 0.69 eV higher (its largest move is Sc's 0.20 Å). That comparison is only on the relaxation's coarser k-points."]}, "run_times": {"this_property": ["The learned potential PET-OMat, relaxations of a supercell with a vacancy (71 atoms, 3 defect positions): 58 s on 16 vCPUs (AMD EPYC).", "r²SCAN relaxation in a fixed cell, 5 runs (16 k-points): from 92 s (72 atoms, 5 steps) to 2.8 min (71 atoms, 7 steps) on 16 vCPUs (AMD EPYC), summing to 11 min.", "r²SCAN single point, 14 runs: from 20 s (36 atoms, 32 k-points) to 5.6 min (71 atoms, 16 k-points, spin-polarised) on 16 vCPUs (AMD EPYC), summing to 42 min.", "Together these used 14 vCPU-hours.", "Its runs, timed or not, include those on the perfect crystal, but not any shared ones behind its element's energy."]}}